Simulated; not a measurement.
{"series": "XPS lines: the Si vacancy in a stack of SiO₂ on Si(001) (model 3), by its depth at interface 2, Si(001) under SiO₂", "what_changes": "its depth. The atom with the hole differs too, as each member says", "about": "These values are gathered from the members' own records, and the series may have further members that aren't given here. A pair of members is compared in the methods that have both. The methods disagree on it if two put it in opposite orders, each by more than any stated margin, and it's otherwise too close to tell if one is within that margin. Signs are counted likewise. A percentage is null where the mean size is within the margin. Agreement between methods doesn't show that they're right.", "quantities": [{"quantity": "the change that the defect makes in an atom's O 1s binding energy, in eV, with the defect in charge +1", "methods_and_checks": ["XPS binding energies by ΔSCF in VASP 6.6.1, with plane waves to 420 eV and PAW potentials, in the screened hybrid HSE06, the meta-GGA r²SCAN and the GGA PBEsol, each self-consistent. A binding energy is the total energy with one core electron taken from one atom, less the ground state's, with the atoms held. The valence electrons relax about the hole. The hole is spherical and has no spin, and the other core electrons are frozen, so there are no multiplets, spin–orbit splittings, satellites or widths. The structures were relaxed beforehand in our DFT code's HSE06. The runs have the one k-point (¼, ¼, ¼). The electron leaves the cell, and the hole's periodic images are removed by this study's own solution of Komsa and Pasquarello's model, with the layers' calculated optical permittivities. That leaves a lone hole at its nearest interface, with the thick layer on each side going on for ever, and with any layer of under 8.5 Å between them as it is. No layer has free carriers. The defect has the lowest form that a search found near its site, from starts that were built by rule or proposed by learned potentials. It's named as it was built, and its bonds show what it became. Only a few of the added and near atoms have a hole. Most near ones were picked for a bond to an added atom or for the largest change of their potential in our DFT code, so they aren't typical. Each charge has the spin that a search for lower electronic states found in our DFT code, and keeps it with the hole. Of the charges that stayed at the defect, those given are up to three that HSE06 has lowest as the Fermi level crosses the gap of Si, with the one at its top, and the neutral one of a bare O vacancy. None under −4 was tried, and those over +4 only for some impurities and added protons. The defect's own images are removed by that model too, with static permittivities, and its cell is lined up with the clean stack at the far atoms. Each binding energy is calculated as a difference from the same line in a gas, and put on an absolute scale by the measured O 1s at 539.9 eV in H₂O (as given in Huang, J. Chem. Theory Comput., 20, 7990, 2024). A shift uses no measured value. The valence edge of Si is its bulk's, at the layer's middle in the clean stack, in each functional's own bands, and a crystal's includes spin–orbit coupling. Its distance from this cell's last filled level is our DFT code's, with r²SCAN's for PBEsol. A measurement from the Fermi level is higher by that level's height over the edge. Against measurements, this study's HSE06 values (r²SCAN's at metals) were off on average by 0.32 eV (28.4%) in 55 shifts of atoms at interfaces or defects (with the right sign in 50 of the 51 of 0.3 eV or more), 0.33 eV (12.1%) in 16 shifts between layers (with the right sign in 16 of the 16 of 0.3 eV or more) and 0.42 eV (42% of a typical shift of 1 eV) in 38 lines counted from another element's or from a metal's Fermi level. Our marks are 25% with nine right signs in ten for each of the first two groups, and 0.5 eV for the third. By those, the first misses. Without GeO₂'s values, whose miss led us to change Ge's PAW file, the first group was 0.29 eV (26.6%) off, and the first misses. 49 more measured values have no calculated one. A measured peak's assignment to a bonding is itself often inferred, and some were measured on another shell, as Ga's and Ge's 3d. Of the shifts in the first two groups, O's 12 were 0.50 eV (32.1%) off. As a test of the frozen core, HSE06's shifts between gas molecules were set against all-electron ΔSCF in PySCF: O 1s was, on average over 15 shifts, 0.02 eV (1%) off. Each value is one atom's, in one small model, and atoms of one bonding differ by a few tenths of an eV in a glass. The core is frozen but for the hole."], "members": [{"member": "a vacancy of Si (built at Si3), 0.6 Å into the Si from interface 2: O205, 1.8 Å from the defect's centre, with bonds to two Si", "note": "With the defect in charge +1, Si11 lies 2.2 Å from its own site in the clean stack; 5 bonds beyond the defect's own atoms have formed or broken, so the changes include a rearrangement of the stack; in a cell of twice the area, where it may have relaxed to another form, the potential at these atoms differs by up to 0.78 eV in our DFT code's HSE06.", "HSE06": 0.54}, {"member": "a vacancy of Si (built at Si19), 3.4 Å into the Si from interface 2: O205, 3.8 Å from the defect's centre, with bonds to two Si", "note": "With the defect in charge +1, the defect has rebonded, and left the site at which it was built; Si10 has moved onto the site of Si19.", "HSE06": 1.23}]}, {"quantity": "the change that the defect makes in an atom's Si 2p binding energy, in eV, with the defect in charge +1", "methods_and_checks": ["XPS binding energies by ΔSCF in VASP 6.6.1, with plane waves to 420 eV and PAW potentials, in the screened hybrid HSE06, the meta-GGA r²SCAN and the GGA PBEsol, each self-consistent. A binding energy is the total energy with one core electron taken from one atom, less the ground state's, with the atoms held. The valence electrons relax about the hole. The hole is spherical and has no spin, and the other core electrons are frozen, so there are no multiplets, spin–orbit splittings, satellites or widths. The structures were relaxed beforehand in our DFT code's HSE06. The runs have the one k-point (¼, ¼, ¼). The electron leaves the cell, and the hole's periodic images are removed by this study's own solution of Komsa and Pasquarello's model, with the layers' calculated optical permittivities. That leaves a lone hole at its nearest interface, with the thick layer on each side going on for ever, and with any layer of under 8.5 Å between them as it is. No layer has free carriers. The defect has the lowest form that a search found near its site, from starts that were built by rule or proposed by learned potentials. It's named as it was built, and its bonds show what it became. Only a few of the added and near atoms have a hole. Most near ones were picked for a bond to an added atom or for the largest change of their potential in our DFT code, so they aren't typical. Each charge has the spin that a search for lower electronic states found in our DFT code, and keeps it with the hole. Of the charges that stayed at the defect, those given are up to three that HSE06 has lowest as the Fermi level crosses the gap of Si, with the one at its top, and the neutral one of a bare O vacancy. None under −4 was tried, and those over +4 only for some impurities and added protons. The defect's own images are removed by that model too, with static permittivities, and its cell is lined up with the clean stack at the far atoms. Each binding energy is calculated as a difference from the same line in a gas, and put on an absolute scale by the measured Si 2p at 107.3 eV in SiH₄ (as given in Ozaki, arXiv:1607.05544, 2016). A shift uses no measured value. The valence edge of Si is its bulk's, at the layer's middle in the clean stack, in each functional's own bands, and a crystal's includes spin–orbit coupling. Its distance from this cell's last filled level is our DFT code's, with r²SCAN's for PBEsol. A measurement from the Fermi level is higher by that level's height over the edge. Against measurements, this study's HSE06 values (r²SCAN's at metals) were off on average by 0.32 eV (28.4%) in 55 shifts of atoms at interfaces or defects (with the right sign in 50 of the 51 of 0.3 eV or more), 0.33 eV (12.1%) in 16 shifts between layers (with the right sign in 16 of the 16 of 0.3 eV or more) and 0.42 eV (42% of a typical shift of 1 eV) in 38 lines counted from another element's or from a metal's Fermi level. Our marks are 25% with nine right signs in ten for each of the first two groups, and 0.5 eV for the third. By those, the first misses. Without GeO₂'s values, whose miss led us to change Ge's PAW file, the first group was 0.29 eV (26.6%) off, and the first misses. 49 more measured values have no calculated one. A measured peak's assignment to a bonding is itself often inferred, and some were measured on another shell, as Ga's and Ge's 3d. Of the shifts in the first two groups, Si's 36 were 0.20 eV (10.8%) off. As a test of the frozen core, HSE06's shifts between gas molecules were set against all-electron ΔSCF in PySCF: Si 2p was, on average over 5 shifts, 0.26 eV (12%) too large. Each value is one atom's, in one small model, and atoms of one bonding differ by a few tenths of an eV in a glass. The core is frozen but for the hole."], "members": [{"member": "a vacancy of Si (built at Si3), 0.6 Å into the Si from interface 2: Si11, 1.8 Å from the defect's centre, with bonds to three O and one Si", "note": "With the defect in charge +1, Si11 lies 2.2 Å from its own site in the clean stack; 5 bonds beyond the defect's own atoms have formed or broken, so the changes include a rearrangement of the stack; in a cell of twice the area, where it may have relaxed to another form, the potential at these atoms differs by up to 0.78 eV in our DFT code's HSE06.", "HSE06": 3.48}, {"member": "a vacancy of Si (built at Si3), 0.6 Å into the Si from interface 2: Si2, 4.3 Å from the defect's centre, with bonds to two O and two Si", "note": "With the defect in charge +1, Si11 lies 2.2 Å from its own site in the clean stack; 5 bonds beyond the defect's own atoms have formed or broken, so the changes include a rearrangement of the stack; in a cell of twice the area, where it may have relaxed to another form, the potential at these atoms differs by up to 0.78 eV in our DFT code's HSE06. Going by the potential at this atom in our DFT code's HSE06, a cell of twice the area would add -0.78 eV to its line."}, {"member": "a vacancy of Si (built at Si19), 3.4 Å into the Si from interface 2: Si25, 2.4 Å from the defect's centre, with bonds to four Si", "note": "With the defect in charge +1, the defect has rebonded, and left the site at which it was built; Si10 has moved onto the site of Si19.", "HSE06": 0.24, "r²SCAN": 0.23, "PBEsol": 0.17}, {"member": "a vacancy of Si (built at Si25), 4.8 Å into the Si from interface 2: Si22, 1.9 Å from the defect's centre, with bonds to three Si", "HSE06": 0.81, "r²SCAN": 0.64, "PBEsol": 0.57}]}, {"quantity": "the change that the defect makes in an atom's Si 2p binding energy, in eV, with the defect in charge 0", "methods_and_checks": ["XPS binding energies by ΔSCF in VASP 6.6.1, with plane waves to 420 eV and PAW potentials, in the screened hybrid HSE06, the meta-GGA r²SCAN and the GGA PBEsol, each self-consistent. A binding energy is the total energy with one core electron taken from one atom, less the ground state's, with the atoms held. The valence electrons relax about the hole. The hole is spherical and has no spin, and the other core electrons are frozen, so there are no multiplets, spin–orbit splittings, satellites or widths. The structures were relaxed beforehand in our DFT code's HSE06. The runs have the one k-point (¼, ¼, ¼). The electron leaves the cell, and the hole's periodic images are removed by this study's own solution of Komsa and Pasquarello's model, with the layers' calculated optical permittivities. That leaves a lone hole at its nearest interface, with the thick layer on each side going on for ever, and with any layer of under 8.5 Å between them as it is. No layer has free carriers. The defect has the lowest form that a search found near its site, from starts that were built by rule or proposed by learned potentials. It's named as it was built, and its bonds show what it became. Only a few of the added and near atoms have a hole. Most near ones were picked for a bond to an added atom or for the largest change of their potential in our DFT code, so they aren't typical. Each charge has the spin that a search for lower electronic states found in our DFT code, and keeps it with the hole. Of the charges that stayed at the defect, those given are up to three that HSE06 has lowest as the Fermi level crosses the gap of Si, with the one at its top, and the neutral one of a bare O vacancy. None under −4 was tried, and those over +4 only for some impurities and added protons. The defect's own images are removed by that model too, with static permittivities, and its cell is lined up with the clean stack at the far atoms. Each binding energy is calculated as a difference from the same line in a gas, and put on an absolute scale by the measured Si 2p at 107.3 eV in SiH₄ (as given in Ozaki, arXiv:1607.05544, 2016). A shift uses no measured value. The valence edge of Si is its bulk's, at the layer's middle in the clean stack, in each functional's own bands, and a crystal's includes spin–orbit coupling. Its distance from this cell's last filled level is our DFT code's, with r²SCAN's for PBEsol. A measurement from the Fermi level is higher by that level's height over the edge. Against measurements, this study's HSE06 values (r²SCAN's at metals) were off on average by 0.32 eV (28.4%) in 55 shifts of atoms at interfaces or defects (with the right sign in 50 of the 51 of 0.3 eV or more), 0.33 eV (12.1%) in 16 shifts between layers (with the right sign in 16 of the 16 of 0.3 eV or more) and 0.42 eV (42% of a typical shift of 1 eV) in 38 lines counted from another element's or from a metal's Fermi level. Our marks are 25% with nine right signs in ten for each of the first two groups, and 0.5 eV for the third. By those, the first misses. Without GeO₂'s values, whose miss led us to change Ge's PAW file, the first group was 0.29 eV (26.6%) off, and the first misses. 49 more measured values have no calculated one. A measured peak's assignment to a bonding is itself often inferred, and some were measured on another shell, as Ga's and Ge's 3d. Of the shifts in the first two groups, Si's 36 were 0.20 eV (10.8%) off. As a test of the frozen core, HSE06's shifts between gas molecules were set against all-electron ΔSCF in PySCF: Si 2p was, on average over 5 shifts, 0.26 eV (12%) too large. Each value is one atom's, in one small model, and atoms of one bonding differ by a few tenths of an eV in a glass. The core is frozen but for the hole."], "members": [{"member": "a vacancy of Si (built at Si3), 0.6 Å into the Si from interface 2: Si11, 1.8 Å from the defect's centre, with bonds to three O and one Si", "note": "With the defect in charge 0, Si11 lies 2.2 Å from its own site in the clean stack; 5 bonds beyond the defect's own atoms have formed or broken, so the changes include a rearrangement of the stack; in a cell of twice the area, where it may have relaxed to another form, the potential at these atoms differs by up to 0.84 eV in our DFT code's HSE06.", "HSE06": 3.12, "r²SCAN": 3.18, "PBEsol": 2.85}, {"member": "a vacancy of Si (built at Si3), 0.6 Å into the Si from interface 2: Si2, 4.1 Å from the defect's centre, with bonds to two O and two Si", "note": "With the defect in charge 0, Si11 lies 2.2 Å from its own site in the clean stack; 5 bonds beyond the defect's own atoms have formed or broken, so the changes include a rearrangement of the stack; in a cell of twice the area, where it may have relaxed to another form, the potential at these atoms differs by up to 0.84 eV in our DFT code's HSE06. Going by the potential at this atom in our DFT code's HSE06, a cell of twice the area would add -0.84 eV to its line."}, {"member": "a vacancy of Si (built at Si25), 4.8 Å into the Si from interface 2: Si19, 2.1 Å from the defect's centre, with bonds to three Si", "HSE06": 0.19, "r²SCAN": 0.09, "PBEsol": 0.1}, {"member": "a vacancy of Si (built at Si25), 4.8 Å into the Si from interface 2: Si22, 2.0 Å from the defect's centre, with bonds to three Si", "HSE06": 0.42, "r²SCAN": 0.33, "PBEsol": 0.32}, {"member": "a vacancy of Si (built at Si56), 8.8 Å into the Si from interface 2: Si43, 2.0 Å from the defect's centre, with bonds to three Si", "note": "Going by the potential at this atom in our DFT code's HSE06, a cell of twice the area would add +0.11 eV to its line.", "HSE06": 0.07, "r²SCAN": -0.04, "PBEsol": -0.04}, {"member": "a vacancy of Si (built at Si56), 8.8 Å into the Si from interface 2: Si55, 3.9 Å from the defect's centre, with bonds to four Si", "HSE06": -0.11, "r²SCAN": -0.11, "PBEsol": -0.11}]}, {"quantity": "the change that the defect makes in an atom's Si 2p binding energy, in eV, with the defect in charge −2", "methods_and_checks": ["XPS binding energies by ΔSCF in VASP 6.6.1, with plane waves to 420 eV and PAW potentials, in the screened hybrid HSE06, the meta-GGA r²SCAN and the GGA PBEsol, each self-consistent. A binding energy is the total energy with one core electron taken from one atom, less the ground state's, with the atoms held. The valence electrons relax about the hole. The hole is spherical and has no spin, and the other core electrons are frozen, so there are no multiplets, spin–orbit splittings, satellites or widths. The structures were relaxed beforehand in our DFT code's HSE06. The runs have the one k-point (¼, ¼, ¼). The electron leaves the cell, and the hole's periodic images are removed by this study's own solution of Komsa and Pasquarello's model, with the layers' calculated optical permittivities. That leaves a lone hole at its nearest interface, with the thick layer on each side going on for ever, and with any layer of under 8.5 Å between them as it is. No layer has free carriers. The defect has the lowest form that a search found near its site, from starts that were built by rule or proposed by learned potentials. It's named as it was built, and its bonds show what it became. Only a few of the added and near atoms have a hole. Most near ones were picked for a bond to an added atom or for the largest change of their potential in our DFT code, so they aren't typical. Each charge has the spin that a search for lower electronic states found in our DFT code, and keeps it with the hole. Of the charges that stayed at the defect, those given are up to three that HSE06 has lowest as the Fermi level crosses the gap of Si, with the one at its top, and the neutral one of a bare O vacancy. None under −4 was tried, and those over +4 only for some impurities and added protons. The defect's own images are removed by that model too, with static permittivities, and its cell is lined up with the clean stack at the far atoms. Each binding energy is calculated as a difference from the same line in a gas, and put on an absolute scale by the measured Si 2p at 107.3 eV in SiH₄ (as given in Ozaki, arXiv:1607.05544, 2016). A shift uses no measured value. The valence edge of Si is its bulk's, at the layer's middle in the clean stack, in each functional's own bands, and a crystal's includes spin–orbit coupling. Its distance from this cell's last filled level is our DFT code's, with r²SCAN's for PBEsol. A measurement from the Fermi level is higher by that level's height over the edge. Against measurements, this study's HSE06 values (r²SCAN's at metals) were off on average by 0.32 eV (28.4%) in 55 shifts of atoms at interfaces or defects (with the right sign in 50 of the 51 of 0.3 eV or more), 0.33 eV (12.1%) in 16 shifts between layers (with the right sign in 16 of the 16 of 0.3 eV or more) and 0.42 eV (42% of a typical shift of 1 eV) in 38 lines counted from another element's or from a metal's Fermi level. Our marks are 25% with nine right signs in ten for each of the first two groups, and 0.5 eV for the third. By those, the first misses. Without GeO₂'s values, whose miss led us to change Ge's PAW file, the first group was 0.29 eV (26.6%) off, and the first misses. 49 more measured values have no calculated one. A measured peak's assignment to a bonding is itself often inferred, and some were measured on another shell, as Ga's and Ge's 3d. Of the shifts in the first two groups, Si's 36 were 0.20 eV (10.8%) off. As a test of the frozen core, HSE06's shifts between gas molecules were set against all-electron ΔSCF in PySCF: Si 2p was, on average over 5 shifts, 0.26 eV (12%) too large. Each value is one atom's, in one small model, and atoms of one bonding differ by a few tenths of an eV in a glass. The core is frozen but for the hole."], "members": [{"member": "a vacancy of Si (built at Si19), 3.4 Å into the Si from interface 2: Si25, 2.1 Å from the defect's centre, with bonds to three Si", "note": "With the defect in charge −2, a neighbouring Si has moved into the vacant site. Going by the potential at this atom in our DFT code's HSE06, a cell of twice the area would add +0.11 eV to its line.", "HSE06": -1.25, "r²SCAN": -1.21, "PBEsol": -1.02}, {"member": "a vacancy of Si (built at Si56), 8.8 Å into the Si from interface 2: Si43, 2.1 Å from the defect's centre, with bonds to four Si", "note": "With the defect in charge −2, the carrier's largest share is on Si55, to which the missing atom wasn't bonded; a neighbouring Si has moved into the vacant site."}, {"member": "a vacancy of Si (built at Si56), 8.8 Å into the Si from interface 2: Si55, 3.7 Å from the defect's centre, with bonds to three Si", "note": "With the defect in charge −2, the carrier's largest share is on Si55, to which the missing atom wasn't bonded; a neighbouring Si has moved into the vacant site. Going by the potential at this atom in our DFT code's HSE06, a cell of twice the area would add -0.11 eV to its line."}]}, {"quantity": "the change that the defect makes in an atom's Si 2p binding energy, in eV, with the defect in charge −1", "methods_and_checks": ["XPS binding energies by ΔSCF in VASP 6.6.1, with plane waves to 420 eV and PAW potentials, in the screened hybrid HSE06, the meta-GGA r²SCAN and the GGA PBEsol, each self-consistent. A binding energy is the total energy with one core electron taken from one atom, less the ground state's, with the atoms held. The valence electrons relax about the hole. The hole is spherical and has no spin, and the other core electrons are frozen, so there are no multiplets, spin–orbit splittings, satellites or widths. The structures were relaxed beforehand in our DFT code's HSE06. The runs have the one k-point (¼, ¼, ¼). The electron leaves the cell, and the hole's periodic images are removed by this study's own solution of Komsa and Pasquarello's model, with the layers' calculated optical permittivities. That leaves a lone hole at its nearest interface, with the thick layer on each side going on for ever, and with any layer of under 8.5 Å between them as it is. No layer has free carriers. The defect has the lowest form that a search found near its site, from starts that were built by rule or proposed by learned potentials. It's named as it was built, and its bonds show what it became. Only a few of the added and near atoms have a hole. Most near ones were picked for a bond to an added atom or for the largest change of their potential in our DFT code, so they aren't typical. Each charge has the spin that a search for lower electronic states found in our DFT code, and keeps it with the hole. Of the charges that stayed at the defect, those given are up to three that HSE06 has lowest as the Fermi level crosses the gap of Si, with the one at its top, and the neutral one of a bare O vacancy. None under −4 was tried, and those over +4 only for some impurities and added protons. The defect's own images are removed by that model too, with static permittivities, and its cell is lined up with the clean stack at the far atoms. Each binding energy is calculated as a difference from the same line in a gas, and put on an absolute scale by the measured Si 2p at 107.3 eV in SiH₄ (as given in Ozaki, arXiv:1607.05544, 2016). A shift uses no measured value. The valence edge of Si is its bulk's, at the layer's middle in the clean stack, in each functional's own bands, and a crystal's includes spin–orbit coupling. Its distance from this cell's last filled level is our DFT code's, with r²SCAN's for PBEsol. A measurement from the Fermi level is higher by that level's height over the edge. Against measurements, this study's HSE06 values (r²SCAN's at metals) were off on average by 0.32 eV (28.4%) in 55 shifts of atoms at interfaces or defects (with the right sign in 50 of the 51 of 0.3 eV or more), 0.33 eV (12.1%) in 16 shifts between layers (with the right sign in 16 of the 16 of 0.3 eV or more) and 0.42 eV (42% of a typical shift of 1 eV) in 38 lines counted from another element's or from a metal's Fermi level. Our marks are 25% with nine right signs in ten for each of the first two groups, and 0.5 eV for the third. By those, the first misses. Without GeO₂'s values, whose miss led us to change Ge's PAW file, the first group was 0.29 eV (26.6%) off, and the first misses. 49 more measured values have no calculated one. A measured peak's assignment to a bonding is itself often inferred, and some were measured on another shell, as Ga's and Ge's 3d. Of the shifts in the first two groups, Si's 36 were 0.20 eV (10.8%) off. As a test of the frozen core, HSE06's shifts between gas molecules were set against all-electron ΔSCF in PySCF: Si 2p was, on average over 5 shifts, 0.26 eV (12%) too large. Each value is one atom's, in one small model, and atoms of one bonding differ by a few tenths of an eV in a glass. The core is frozen but for the hole."], "members": [{"member": "a vacancy of Si (built at Si25), 4.8 Å into the Si from interface 2: Si19, 2.3 Å from the defect's centre, with bonds to four Si", "note": "With the defect in charge −1, a neighbouring Si has moved into the vacant site; Si22 lies 1.6 Å from its own site in the clean stack; Si22 has moved onto the site of Si25; in a cell of twice the area, where it may have relaxed to another form, the potential at these atoms differs by up to 0.67 eV in our DFT code's HSE06. Going by the potential at this atom in our DFT code's HSE06, a cell of twice the area would add -0.10 eV to its line.", "HSE06": -0.48, "r²SCAN": -0.47, "PBEsol": -0.42}, {"member": "a vacancy of Si (built at Si25), 4.8 Å into the Si from interface 2: Si22, 0.8 Å from the defect's centre, with bonds to four Si", "note": "With the defect in charge −1, a neighbouring Si has moved into the vacant site; Si22 lies 1.6 Å from its own site in the clean stack; Si22 has moved onto the site of Si25; in a cell of twice the area, where it may have relaxed to another form, the potential at these atoms differs by up to 0.67 eV in our DFT code's HSE06. Going by the potential at this atom in our DFT code's HSE06, a cell of twice the area would add -0.67 eV to its line.", "HSE06": 0.29}, {"member": "a vacancy of Si (built at Si56), 8.8 Å into the Si from interface 2: Si43, 2.2 Å from the defect's centre, with bonds to four Si", "note": "With the defect in charge −1, a neighbouring Si has moved into the vacant site; Si64 has moved onto the site of Si56; in a cell of twice the area, where it may have relaxed to another form, the potential at these atoms differs by up to 0.35 eV in our DFT code's HSE06.", "HSE06": -0.47, "r²SCAN": -0.47, "PBEsol": -0.4}]}]}